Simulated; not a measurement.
{"formula": "LaIr2SnGe", "space_group": "P4/nmm", "property": "electric field gradients and quadrupole couplings", "method": {"name": "r²SCAN", "program": "dft", "known_error": "These runs use's own PAW data, which differ from the ground state's."}, "notes": ["The gradients are for atoms at rest. Vzz is the tensor's principal value of largest size. A coupling is the size of eQVzz/h, for the isotope's tabulated quadrupole moment Q (Stone, IAEA, INDC(NDS)-0833, 2021). A site's number counts its element's sites in the structure's order.", "Spin–orbit coupling is left out, which can move the gradients at and beside Ir and Sn. In our tests it moved some heavy elements' by next to nothing, and Bi's in Bi₂Se₃ by over half."], "caution": "Some of these results are doubtful; see the notes after them.", "values": {"sites": {"La": {"Vzz_1e21_V_per_m2": 1.15, "asymmetry": 0.0, "isotope": "139La", "quadrupole_coupling_size_MHz": 5.73, "highest_NQR_line_MHz": 1.23}, "Ir1": {"Vzz_1e21_V_per_m2": 4.61, "asymmetry": 0.0, "Vzz_axis": "along c", "isotope": "191Ir", "quadrupole_coupling_size_MHz": 91.0, "highest_NQR_line_MHz": 45.5}, "Ir2": {"Vzz_1e21_V_per_m2": -3.3, "asymmetry": 0.0, "Vzz_axis": "along c (towards a neighbouring Sn)", "isotope": "191Ir", "quadrupole_coupling_size_MHz": 65.1, "highest_NQR_line_MHz": 32.6}, "Sn": {"Vzz_1e21_V_per_m2": -6.37, "asymmetry": 0.0}, "Ge": {"Vzz_1e21_V_per_m2": -4.34, "asymmetry": 0.0, "isotope": "73Ge", "quadrupole_coupling_size_MHz": 20.5, "highest_NQR_line_MHz": 3.42}}}, "structure": {"origin_choice": 2, "cell": {"a": 4.429, "c": 10.426}, "sites": [["La", "2c", 0.25, 0.25, 0.266], ["Ir", "2a", 0.75, 0.25, 0], ["Ir", "2c", 0.25, 0.25, 0.6111], ["Sn", "2c", 0.25, 0.25, 0.863], ["Ge", "2b", 0.75, 0.25, 0.5]], "relaxed_in": "r²SCAN", "starting_structure": "a calculated one from the Open Quantum Materials Database"}, "ground_state": {"method": "r²SCAN", "program": "dft", "energy_above_hull_meV_per_atom": 51, "magnetic_order": "none"}, "notes_on_the_results": {"notes": ["By Löwdin's projections in the DFT code, Ir1's d orbitals hold 8.17 electrons, and dxy + dx²−y² − (dxz + dyz)/2 − dz² is −0.16, with z along the axis of Vzz; Ir2's d orbitals hold 8.13 electrons, and dxy + dx²−y² − (dxz + dyz)/2 − dz² is −0.14, with z along the axis of Vzz. These counts move charge from anions to cations, so they compare only between sites with like neighbours, and to about 0.03 electron. A positive imbalance makes Vzz more positive, but uneven p orbitals, which aren't counted, often outweigh it.", "The gradient at Ir1 and Ir2 is less sure than the known error says.", "At La, Sn and Ge, a coarser mesh of k-points may change the gradient by up to a quarter, or by 0.04 × 10²¹ V/m² where it is small.", "The remaining notes are on the crystal's structure and ground state.", "The crystal lies 51 meV per atom above another structure of this formula, one from our own calculations in space group P4/nmm too but with its atoms arranged differently."]}, "run_times": {"this_property": ["r²SCAN single point with electric field gradients (10 atoms, 1,960 k-points): 2.3 min on 4 vCPUs (Intel Xeon).", "r²SCAN single point with electric field gradients on a coarser k-mesh as a check (10 atoms, 968 k-points): 43 s on 4 vCPUs (Intel Xeon).", "r²SCAN single point (10 atoms, 432 k-points): 31 s on 4 vCPUs (AMD EPYC).", "Together these used 14 vCPU-minutes."]}}